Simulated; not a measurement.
{"formula": "CoNi2P", "space_group": "Pnma", "property": "magnetic ground state among collinear orders", "method": {"name": "r²SCAN", "program": "dft", "known_error": "On metals of V to Ni other than oxides and halides in our tests, it told rightly whether a magnet has a net moment or is an antiferromagnet in 82 of 96, made strong magnets' net moments 14% too large on average, and gave moments to 13 of 22 that have no magnetic order. Its competing phases and elements may have used any of our builds. Put on one zero, their energies agreed within 0.13 meV per atom in nine of ten, but about one magnetic run in fifty ended in another state."}, "notes": ["The moments are spins alone, and a site's is that within a sphere whose radius is about 0.4 of its atom's shortest bond.", "The polarisation is averaged over about 0.1 eV.", "Moments that are too large can reverse the polarisation's sign, as they do in iron.", "r²SCAN puts the magnetic metals Cr, Fe and Co too low in energy beside many of their compounds, so one that has been made can seem unstable, most of all where that element is among its competing phases.", "In our tests r²SCAN made most magnetic metals' net moments too large, a few by over half. A weak moment can be several times too large, and even a large one may not be real."], "caution": "Some of these results are doubtful; see the notes after them.", "values": {"magnetic_order": "ferromagnetic", "kind_of_order_is_decided_in_this_method": true, "net_moment_μB_per_formula_unit": 1.72, "magnetisation_T": 0.46, "site_moments_μB": {"Co": 1.54, "Ni": 0.14}, "spin_polarisation_at_fermi_level_percent": 1, "list_of_orders": [{"order": "parallel spins", "energy_meV_per_magnetic_atom": 0}, {"order": "spins opposed in half of the Co–Co pairs at 3.34 Å and none at 3.40 Å", "energy_meV_per_magnetic_atom": 11.7}, {"order": "spins opposed in all of the Co–Co pairs at 3.34 Å and all at 3.40 Å", "energy_meV_per_magnetic_atom": 17.7}, {"order": "spins opposed in half of the Co–Co pairs at 3.34 Å and half at 3.40 Å", "energy_meV_per_magnetic_atom": 23}]}, "structure": {"cell": {"a": 6.15, "b": 6.541, "c": 4.367}, "sites": [["Co", "4c", 0.0242, 0.25, 0.1004], ["Ni", "8d", 0.176, 0.0593, 0.612], ["P", "4c", 0.3782, 0.25, 0.9202]], "relaxed_in": "r²SCAN", "starting_structure": "a calculated one from the Alexandria database"}, "ground_state": {"method": "r²SCAN", "program": "dft", "energy_above_hull_meV_per_atom": 88}, "notes_on_the_results": {"notes": ["By their coarse meshes of k-points, the list's energies can be several meV off.", "This is the lowest state found from 13 collinear starts. The list's distances and energies, per Co, are from rougher runs with fewer k-points, on the structure relaxed from parallel spins. With the two compared states relaxed and with the full k-points, the best other state lies 8.1 meV per Co higher. The list leaves out further states, from +23 up."]}}